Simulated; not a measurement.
{"formula": "K3Zn2FeF9", "space_group": "C2/m", "property": "altermagnetism and spin splitting", "method": {"name": "r²SCAN+U (U = 2.5 eV on Fe)", "program": "dft", "known_error": "Its classing of a given order agreed with a second analysis for all 137 antiferromagnets in our tests, so it is as sure as the calculated order and structure."}, "notes": ["These values belong to the calculated collinear order, which may well not be the real one, and another order would have others.", "The remaining notes are on the crystal's structure and ground state.", "In our tests on five chlorides and bromides, the gap in r²SCAN with a U was up to 1.5 eV too narrow. We have tested no fluoride, whose gap may be several eV too narrow.", "r²SCAN+U can choose the wrong magnetic order, or give one to a crystal that really has none.", "With a U, an order of the d orbitals can distort a crystal far more than it really does."], "structure": {"cell": {"a": 10.011, "b": 5.71, "c": 7.083, "beta": 90.01}, "sites": [["K", "2a", 0, 0, 0], ["K", "4i", 0.334, 0, 0.3325], ["Zn", "4i", 0.3335, 0, 0.836], ["Fe", "2c", 0, 0, 0.5], ["F", "2b", 0, 0.5, 0], ["F", "4e", 0.25, 0.25, 0], ["F", "4i", 0.1716, 0, 0.6682], ["F", "8j", 0.0831, 0.249, 0.3281]], "relaxed_in": "r²SCAN+U (U = 2.5 eV on Fe)", "starting_structure": "a calculated one from the Alexandria database"}, "values": {"is_altermagnet": false, "largest_spin_moment_within_a_sphere_μB": 3.48}, "ground_state": {"method": "r²SCAN+U", "program": "dft", "energy_above_hull_meV_per_atom": 2, "magnetic_order": "antiferromagnetic"}, "notes_on_the_results": {"notes": ["In the calculated order, spins are opposed in all of the Fe–Fe pairs at 5.71 Å and in half at 5.76 Å. The real crystal's pattern can be another.", "It isn't an altermagnet, since a translation takes one spin's atoms to the other's, which makes the two spins' bands the same at every k-point. None of the orders that were searched is one.", "The remaining notes are on the crystal's structure and ground state.", "The crystal's structure is within 0.1 Å of space group P-3m1.", "The crystal's relaxation began in space group P-3m1 with 15 atoms in the primitive cell, and didn't keep that symmetry."]}}